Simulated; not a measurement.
{"formula": "CdGeP2", "space_group": "I-42d", "property": "electronic permittivity and Born charges", "method": {"name": "HSE06 perturbation theory, with the ions held, on the structure from r²SCAN", "program": "dft", "known_error": "In our tests of HSE06 on 19 crystals without moments, the electronic permittivity was typically 2% from the measured one, and at worst 35% too low."}, "notes": ["The structure's stability wasn't tested in HSE06.", "The remaining notes are on the crystal's structure and ground state.", "The gap in r²SCAN is typically 20 to 30% too narrow, by our tests."], "caution": "Some of these results are doubtful; see the notes after them.", "structure": {"cell": {"a": 5.76, "c": 10.828}, "sites": [["Cd", "4a", 0, 0, 0], ["Ge", "4b", 0, 0, 0.5], ["P", "8d", 0.2834, 0.25, 0.125]], "relaxed_in": "r²SCAN", "starting_structure": "a measured one from the Crystallography Open Database"}, "values": {"electronic_permittivity": null, "refractive_index": null, "principal_refractive_indices": null, "birefringence": null, "reflectance_below_the_gap": null, "electronic_polarisability_Å3_per_formula_unit": null, "electronic_permittivity_tensor": null, "born_charges_e": null}, "measured": ["The measured refractive index is 3.19, for light of 5 µm polarised along c, by minimum deviation in a prism, on a single crystal (Kildal, Technical Report AFML-TR-72-277, 1972).", "The measured birefringence is 0.0135, positive, for light of 2.1 µm, by minimum deviation in a prism, on a single crystal (Kildal, Technical Report AFML-TR-72-277, 1972).", "An index that is measured with visible or near-infrared light lies above its long-wavelength limit, and the more so the nearer the light is to the gap."], "ground_state": {"method": "r²SCAN", "program": "dft", "energy_above_hull_meV_per_atom": 0, "magnetic_order": "none"}, "notes_on_the_results": {"notes": ["The numbers that follow are only as calculated, and are too unsure to count as results. The response to a field didn't converge with the k-points of our usual mesh, and a run on a finer one gave no result.", "Electronic permittivity ε∞, with the ions held: 9.39 in the plane of a and b and 9.44 along c, with a mean of 9.41. Well below the gap and above the vibrations, the mean gives a refractive index of 3.067, and the birefringence is 0.008, with the higher index for a field along c.", "Born charges in e, as means over directions: Cd +2.00 (principal values +1.70, +2.16 and +2.16), Ge +2.26, P −2.13.", "Where the gap without exact exchange is narrow or closed, as it is here, HSE06's electronic permittivity can be far off."]}, "run_times": {"this_property": ["HSE06 single point (8 atoms, 75 k-points): 24 s on 16 vCPUs (Intel Xeon).", "HSE06 DFPT permittivity and Born charges with their ground state (8 atoms, 75 k-points): 6.8 min on 16 vCPUs (AMD EPYC).", "r²SCAN DFPT permittivity and Born charges with their ground state (8 atoms, 75 k-points): 1.7 min on 4 vCPUs (AMD EPYC).", "r²SCAN DFPT permittivity and Born charges with their ground state, 2 runs (8 atoms): 2.7 min (147 k-points, 256-point k-mesh for the field's response in a reduced basis) and 15 min (600 k-points, 1,152-point k-mesh for the field's response in a reduced basis) on 16 vCPUs (Intel Xeon).", "HSE06 DFPT permittivity and Born charges with their ground state, unfinished (8 atoms, 6×6×6 k-mesh): 5.0 h on 16 vCPUs (AMD EPYC).", "Together these used 87 vCPU-hours."]}}